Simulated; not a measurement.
{"formula": "EuCu3Fe4O12", "space_group": "Im-3", "property": "Mössbauer parameters", "of": {"nucleus": "151Eu"}, "method": {"name": "r²SCAN", "program": "dft", "known_error": "In our tests its isomer shifts missed 26 measured ones by 1.3 mm/s on average, of a range of 14."}, "notes": ["The parameters are for atoms at rest. Velocities are for the γ ray of 21.54 keV. They are calculated without the U, on the structure and in the magnetic order that r²SCAN+U gave. The coupling is eQVzz, for the ground level's tabulated quadrupole moment Q of +903 mb (Stone, IAEA, INDC(NDS)-0833, 2021).", "The isomer shift is against EuF₃, from the density at the nucleus by a straight line that is fitted to the measured shifts of 26 sites. It spreads the shifts of Eu(II) about half as widely again as they are measured. For Eu(III) it has held only in oxides and a fluoride. Beside Cl and Br, r²SCAN left that ion partly divalent, and its shift 4 mm/s too low. We haven't compared this nucleus's calculated couplings with measured ones.", "Spin–orbit coupling is left out, which can move the gradients at and beside Eu. In our tests it moved some heavy elements' by next to nothing, and Bi's in Bi₂Se₃ by over half.", "The gradients are those of the magnetic state, whose order, uneven filling of the orbitals or slight distortion can give a site a gradient or an asymmetry that the structure's symmetry forbids.", "The remaining notes are on the crystal's structure and ground state.", "The measured crystal that matches it was made under high pressure, and may be only metastable at normal pressure.", "r²SCAN puts Eu's filled 4f levels too high, which narrows the gap of a compound of divalent Eu or closes it, and its volume can be 5% too small. It also binds trivalent Eu too weakly, by about 0.6 eV for each Eu atom beyond its usual error, in our test against measurement.", "Beside the open 4f shell of trivalent Ce, Eu or Yb, the gap in r²SCAN+U usually opens at the 4f levels, and was 4 to 8 times too narrow in our tests on five oxides.", "r²SCAN+U can choose the wrong magnetic order, or give one to a crystal that really has none."], "caution": "The crystal's structure or ground state is in some doubt; see the notes after the results.", "values": {"sites": {"Eu": {"isomer_shift_mm_per_s": -1.9, "quadrupole_coupling_mm_per_s": null}}}, "structure": {"cell": {"a": 7.389}, "sites": [["Eu", "2a", 0, 0, 0], ["Cu", "6b", 0, 0.5, 0.5], ["Fe", "8c", 0.25, 0.25, 0.25], ["O", "24g", 0, 0.1664, 0.31]], "relaxed_in": "r²SCAN+U (U = 3 eV on Cu and 2.5 eV on Fe)", "starting_structure": "a measured one from the Crystallography Open Database"}, "ground_state": {"method": "r²SCAN+U", "program": "dft", "energy_above_hull_meV_per_atom": 32, "magnetic_order": "antiferromagnetic", "kind_of_order_is_decided_in_this_method": false}, "notes_on_the_results": {"notes": ["At Eu the calculation gives a quadrupole coupling eQVzz of −5.45 mm/s, from Vzz = −4.34 along ⟨111⟩ and η = 0, with Vzz in 10²¹ V/m².", "No quadrupole coupling is given as a value, since the f shell isn't half full, and this calculation can't be relied on for which of its orbitals are filled.", "No hyperfine field is given, since in our tests at Eu and Gd its contact part was 3 to 8 times the whole measured field.", "The structure's symmetry would allow no gradient at Eu, but the magnetic order, or a distortion too slight to be shown, breaks that symmetry.", "The remaining notes are on the crystal's structure and ground state.", "Its Eu has a moment of about 6 μB, which marks it as trivalent, or nearly so. The real trivalent ion has no moment in its ground state, since its orbital moment, which is left out here, cancels its spin. r²SCAN+U also puts its one empty majority-spin 4f level at or just above the Fermi level, which closes any real gap or makes it far too narrow.", "The magnetic order is undecided, since the states that were compared may fill their orbitals differently.", "A distortion to a lower symmetry shifts atoms by up to 0.02 Å, which is averaged out in the structure that is given.", "The electrons with a U may settle in several states, and this is the lowest that a search found in this cell."]}, "run_times": {"this_property": ["r²SCAN single point, 2 runs (40 atoms, spin-polarised): 2.4 min (3×3×3 k-mesh) and 11 min (250 k-points) on 16 vCPUs (AMD EPYC).", "r²SCAN single point with electric field gradients, 2 runs (40 atoms, spin-polarised): 5.7 min (128 k-points) and 9.2 min (250 k-points) on 16 vCPUs (AMD EPYC).", "Together these used 7.5 vCPU-hours."]}}